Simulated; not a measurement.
{"title": "Diffusion of N through V₂AlC, as an interstitial", "series": ["Light impurities in V₂AlC, between the sites", "N in conducting carbides, between the sites"], "method": "Plane-wave PAW DFT in VASP 6.6.1, in a neutral periodic cell of the ideal crystal, of fixed size, with no spin–orbit coupling. The supercells have no spin, though PBEsol tested the guest's main structures for a moment. The learned potentials PET-OMat-S 1.0 and PET-MAD-S 1.6 proposed structures and shaped the optimiser's steps, and give none of the values. r²SCAN relaxed them with quicker settings: a coarse 2×2×2 k-mesh, a smearing of 0.2 eV, a cutoff of 400 eV, and softer PAW datasets, some with fewer semicore shells. Those also gave the guest's force constants, by central differences with the host held still. Its final energies are single points at 500 eV, with the recommended or harder datasets, on a 5×5×5 mesh in the coarse mesh's density (Harris's energy), extrapolated from a smearing of 0.1 eV to none. For those each structure was given any symmetry that it had within 0.1 Å, and stretched to those datasets' lattice, which was relaxed at 800 eV. r²SCAN+rVV10, PBEsol and RPBE gave single points at those structures on the coarse mesh, stretched to each one's own lattice (for r²SCAN+rVV10 only to first order, by the pressure), and take r²SCAN's correction for the mesh and its force constants. Each relaxed its own gases and elements.", "search": "Between them the potentials found 31 forms and tried 140 paths. r²SCAN's runs on those that could matter numbered 38 for single points, 1 for relaxations and 4 for searches for saddles. Each new saddle that converged was followed down to its ends. Twenty random cases were searched again, harder and from another seed but with the same potentials. They gave no path that was over 0.02 eV (1%) lower. The guest may push out a host atom that stays near, but the crystal has no other defect. In a real film, grain boundaries are often much faster than the lattice.", "definitions": "A migration barrier is the highest saddle of the lowest path found on which the guest can travel without end in those directions, over its lowest form. Directions are on the conventional cell's three axes. The diffusivity is a lone interstitial's, from harmonic transition-state theory for each hop found, summed over the crystal's network of them. It counts only the guest's own vibrations, and leaves out the host's, tunnelling, recrossing, expansion, melting and changes of phase. The theory fails where a barrier is under a few kT, and an error of 0.1 eV is 0.75 decades at 400 °C. The activation energy and D₀ are those of the tangent to ln D against 1/kT. The permeability is the interstitials' steady flux times a film's thickness, with 1 bar of each named gas on one side and no guest on the other. It assumes a dilute solution, surfaces in equilibrium with the gases, and that no compound of the guest forms, so under a reactive gas it's only a coefficient, to be scaled down to the guest's real activity. A relaxation volume is the defect's swelling of the crystal at a fixed shape: the rise in the cell's pressure times its volume, over the bulk modulus for an even scaling of the perfect crystal. A free crystal's can differ much where the crystal is anisotropic or its atoms shift under pressure, and a small one even in sign. The strain energy is roughly what the even swelling would release, and hasn't been taken off.", "known_errors": "The main method was set against measurements of B, C, N or O in compounds: 1 of its activation energies was off by 8% (0.17 eV too high). That had too few cases for a verdict. Any other quantity here is unchecked. In tests, a still finer mesh moved barriers by up to 0.04 eV (3%) in eight cases, harder datasets at 600 eV by up to 0.01 eV (1%) in six, and a self-consistent density by as much in five. The fine mesh's own correction can be 0.2 eV (about 10%), so the path that the coarse one chose may not be quite the lowest. The cell's size wasn't tested. Relaxation volumes come from the coarse mesh, and were up to 12% off for five interstitials, and probably about 20% for copper's vacancy, though one doubtful test gave 50%. A hop that seemed to lie well under the highest had only one single point, which can miss its top.", "host": {"name": "V₂AlC", "structure": "layered MAX phase", "space_group": "P6_3/mmc (194)", "r²SCAN lattice constants, Å": [2.886, 2.886, 13.117], "r²SCAN bulk modulus, under a uniform stretch with no relaxation, GPa": 218, "supercell": "128 sites, about 12 Å or more from their images", "formation energy, eV per atom": {"r²SCAN": -0.61, "r²SCAN+rVV10": -0.61, "PBEsol": -0.58, "RPBE": -0.55}, "r²SCAN mean Bader charges, e": {"V": 1.0, "Al": -0.28, "C": -1.73}}, "traps": "In r²SCAN, the Al vacancy binds this guest by 0.21 eV. In r²SCAN, the C vacancy binds this guest by 3.12 eV. In r²SCAN, the V vacancy binds this guest by 0.12 eV. With vacancies in equilibrium, r²SCAN has at most about 10^-3 of the guests as interstitials at 400 °C. So a measured diffusivity would be that much lower, unless the guest moves faster with vacancies, which wasn't calculated. Such traps lower the effective diffusivity, but not the steady permeation by interstitials.", "values": {"migration barrier within the (0 0 1) plane, eV": {"static": {"r²SCAN": 2.04, "r²SCAN+rVV10": 2.05, "PBEsol": 1.97, "RPBE": 1.86}, "with zero-point energies": {"r²SCAN": 2.01, "r²SCAN+rVV10": 2.02, "PBEsol": 1.94, "RPBE": 1.83}}, "migration barrier in all three dimensions, eV": {"static": {"r²SCAN": 3.9, "r²SCAN+rVV10": 3.94, "PBEsol": 3.73, "RPBE": 3.58}, "with zero-point energies": {"r²SCAN": 3.9, "r²SCAN+rVV10": 3.94, "PBEsol": 3.73, "RPBE": 3.57}}, "agreement": "r²SCAN, r²SCAN+rVV10, PBEsol and RPBE put the lowest static barrier from 1.86 to 2.05 eV, a spread of 9% of r²SCAN's value.", "diffusivity in the fastest direction": {"direction, in r²SCAN at 400 °C": "within the (0 0 1) plane", "log₁₀ D, with D in m²/s": {"100 °C": {"r²SCAN": -33.4, "r²SCAN+rVV10": -33.5, "PBEsol": -32.4, "RPBE": -31.0}, "400 °C": {"r²SCAN": -21.1, "r²SCAN+rVV10": -21.2, "PBEsol": -20.6, "RPBE": -19.8}, "800 °C": {"r²SCAN": -15.5, "r²SCAN+rVV10": -15.5, "PBEsol": -15.1, "RPBE": -14.6}}, "activation energy at 400 °C, eV": {"r²SCAN": 2.04, "r²SCAN+rVV10": 2.05, "PBEsol": 1.97, "RPBE": 1.86}, "log₁₀ D₀ at 400 °C, with D₀ in m²/s": {"r²SCAN": -5.9, "r²SCAN+rVV10": -5.9, "PBEsol": -5.9, "RPBE": -5.9}}, "diffusivity in the slowest direction": {"direction, in r²SCAN at 400 °C": "along [0 0 1]", "log₁₀ D, with D in m²/s": {"100 °C": {"r²SCAN": -58.0, "r²SCAN+rVV10": -58.5, "PBEsol": -55.7, "RPBE": -53.6}, "400 °C": {"r²SCAN": -34.5, "r²SCAN+rVV10": -34.8, "PBEsol": -33.2, "RPBE": -32.1}, "800 °C": {"r²SCAN": -23.7, "r²SCAN+rVV10": -23.8, "PBEsol": -22.9, "RPBE": -22.1}}, "activation energy at 400 °C, eV": {"r²SCAN": 3.9, "r²SCAN+rVV10": 3.94, "PBEsol": 3.73, "RPBE": 3.57}, "log₁₀ D₀ at 400 °C, with D₀ in m²/s": {"r²SCAN": -5.3, "r²SCAN+rVV10": -5.3, "PBEsol": -5.3, "RPBE": -5.3}}, "log₁₀ of the permeability in the fastest direction, in atoms m⁻¹ s⁻¹": {"under N₂": {"100 °C": {"r²SCAN": 0.9, "r²SCAN+rVV10": 2.3, "PBEsol": 2.2, "RPBE": -4.2}, "400 °C": {"r²SCAN": 8.4, "r²SCAN+rVV10": 9.2, "PBEsol": 9.2, "RPBE": 5.6}, "800 °C": {"r²SCAN": 12.0, "r²SCAN+rVV10": 12.5, "PBEsol": 12.5, "RPBE": 10.2}}, "under NH₃ and H₂": {"100 °C": {"r²SCAN": -2.4, "r²SCAN+rVV10": -1.0, "PBEsol": -4.3, "RPBE": -5.3}, "400 °C": {"r²SCAN": 9.2, "r²SCAN+rVV10": 9.9, "PBEsol": 8.1, "RPBE": 7.6}, "800 °C": {"r²SCAN": 14.7, "r²SCAN+rVV10": 15.2, "PBEsol": 14.0, "RPBE": 13.7}}}}, "the lowest form, in r²SCAN": {"form": "The guest lies 1.67 Å from the nearest site, which is one of Al.", "guest's nearest atoms' distances, Å": {"Al": [1.87, 1.87, 1.87], "V": [2.01, 2.01]}, "guest's Bader charge, e": -2.29, "guest's Bader volume, Å³": 13.1, "quanta of the guest's vibrations, meV": [62, 79, 79], "relaxation volume, Å³": 4.0, "strain energy of the fixed cell, eV": 0.01, "atoms around the guest (x y z from it, Å)": "Al 1.62 -0.94 0.00; Al -1.62 -0.94 0.00; Al 0.00 1.87 0.00; V 0.00 0.00 -2.01; V 0.00 0.00 2.01; Al 2.91 1.68 0.00; Al -2.91 1.68 0.00; Al 0.00 -3.35 0.00"}, "the highest saddle for travel within the (0 0 1) plane, in r²SCAN": {"on a hop in which": "the guest moves 1.9 Å", "form": "The guest lies 1.55 Å from the nearest site, which is one of Al.", "guest's nearest atoms' distances, Å": {"Al": [1.84, 1.84], "V": [1.88]}, "guest's Bader charge, e": -2.08, "guest's Bader volume, Å³": 13.4, "quanta of the guest's vibrations across the path, meV": [67, 87], "relaxation volume, Å³": 5.6, "strain energy of the fixed cell, eV": 0.01, "atoms around the guest (x y z from it, Å)": "Al 0.88 -1.49 -0.63; Al -0.85 1.50 -0.63; V -0.81 -0.47 1.63; Al 2.09 1.21 -0.62; V 2.07 -0.47 1.58; V 0.63 2.02 1.58; Al -2.29 -1.32 -0.56; V -0.73 -0.42 -2.71; C 0.65 0.38 2.75; V -2.25 2.08 1.61; V 0.68 -2.98 1.61"}, "the highest saddle for travel in all three dimensions, in r²SCAN": {"on a hop in which": "an atom of C moves 1.96 Å", "form": "The guest is on a site of C, 0.07 Å from its centre. Site with no atom of its own within 0.7 Å: C (3.0 Å from the guest). An atom of C (3.2 Å from the guest) lies off the sites, or shares one. An atom of C (3.6 Å from the guest) lies off the sites, or shares one.", "guest's nearest atoms' distances, Å": {"V": [1.95, 1.96, 2.0, 2.0, 2.02, 2.02]}, "guest's Bader charge, e": -1.69, "guest's Bader volume, Å³": 9.4, "quanta of the guest's vibrations, meV": [68, 74, 82], "relaxation volume, Å³": 8.5, "strain energy of the fixed cell, eV": 0.03, "atoms around the guest (x y z from it, Å)": "V -1.38 -0.66 1.20; V 1.42 0.79 -1.11; V -1.47 0.80 -1.09; V -0.01 -1.67 -1.11; V -0.01 1.65 1.16; V 1.42 -0.86 1.15; C 1.41 2.45 0.01; C 2.86 -0.05 0.02; C -1.48 2.47 0.03; C 1.41 -2.54 0.04; C -2.91 -0.03 0.05; C -1.60 -2.48 1.29; V -0.05 3.29 -1.11; V 2.86 1.61 1.16"}, "path": {"about": "These hops can be repeated without end, with any steps between forms that differ by under 0.35 Å, which are taken to have no barrier and aren't listed. Energies here are r²SCAN's with the quicker settings, which can be 0.1 eV or more off, over form A, which is the lowest. A form with no energy wasn't fully relaxed in DFT, and its shape may be a learned potential's.", "forms": {"A": {"energy, eV": 0.0, "form": "The guest lies 1.67 Å from the nearest site, which is one of Al.", "guest's nearest atoms' distances, Å": {"Al": [1.87, 1.87, 1.87], "V": [2.01, 2.01]}}, "B": {"energy, eV": null, "form": "The guest lies 1.89 Å from the nearest site, which is one of Al.", "guest's nearest atoms' distances, Å": {"Al": [1.97, 1.97, 1.97], "V": [2.05, 2.05, 2.06], "C": [2.54]}}}, "hops": [{"from": "A", "to": "B", "in which": "the guest moves 1.9 Å", "top, eV": 2.02}, {"from": "B", "to": "A", "in which": "the guest moves 1.9 Å", "top, eV": 2.02}]}, "notes_on_the_results": {"doubts": ["At a limiting saddle it's mostly the host's atoms that move, so its prefactor assumes a quantum of 20 meV for them."]}, "run_times": ["a perfect crystal, relaxed in r²SCAN in VASP, 5 runs (1 to 8 atoms): 50 to 618 s each on 32 vCPUs (AMD EPYC, Intel Xeon).", "a perfect crystal, relaxed in PBEsol in VASP, 4 runs (1 to 8 atoms): 27 to 374 s each on 32 vCPUs (AMD EPYC).", "a perfect crystal, relaxed in RPBE in VASP, 4 runs (1 to 8 atoms): 27 to 439 s each on 32 vCPUs (AMD EPYC, Intel Xeon).", "a perfect crystal, relaxed in r²SCAN+rVV10 in VASP, 4 runs (1 to 8 atoms): 52 to 919 s each on 32 vCPUs (AMD EPYC).", "a reference gas, relaxed in r²SCAN in VASP, with its vibrations, 3 runs (2 to 4 atoms): 197 to 542 s each on 16 vCPUs (AMD EPYC).", "a reference gas, relaxed in PBEsol in VASP, with its vibrations, 3 runs (2 to 4 atoms): 131 to 211 s each on 16 vCPUs (AMD EPYC).", "a reference gas, relaxed in RPBE in VASP, with its vibrations, 3 runs (2 to 4 atoms): 90 to 210 s each on 16 vCPUs (AMD EPYC).", "a reference gas, relaxed in r²SCAN+rVV10 in VASP, with its vibrations, 3 runs (2 to 4 atoms): 550 to 1,448 s each on 16 vCPUs (AMD EPYC).", "single points in r²SCAN and r²SCAN+rVV10 in VASP, with Bader charges by critic2, and r²SCAN's levels on the fine mesh, 4 runs (128 to 129 atoms): 2,729 to 8,767 s each on 32 vCPUs (AMD EPYC, Intel Xeon).", "a PBEsol single point in VASP, on the coarse mesh, 4 runs (128 to 129 atoms): 869 to 1,200 s each on 16 vCPUs (AMD EPYC, Intel Xeon).", "a RPBE single point in VASP, on the coarse mesh, 4 runs (128 to 129 atoms): 1,290 to 1,924 s each on 16 vCPUs (AMD EPYC).", "a search for forms and paths with the learned potential PET-OMat-S 1.0, which only proposes structures (129 atoms): 640 s on 8 vCPUs (Intel Xeon).", "a search for forms and paths with the learned potential PET-MAD-S 1.6, which only proposes structures (129 atoms): 1,186 s on 8 vCPUs (Intel Xeon).", "the choice of the next runs, with any further paths from the learned potential PET-OMat-S 1.0, 5 runs: 2 to 5 s each on 4 vCPUs (AMD EPYC).", "a r²SCAN single point in VASP, to screen a proposed structure, 38 runs (129 atoms): 812 to 1,898 s each on 16 vCPUs (AMD EPYC, Intel Xeon).", "a r²SCAN relaxation in VASP, with the guest's force constants (129 atoms): 4,564 s on 32 vCPUs (Intel Xeon).", "a r²SCAN search for a saddle in VASP, with the guest's force constants and a descent to its ends, 4 runs (129 atoms): 1,482 to 7,579 s each on 32 vCPUs (AMD EPYC, Intel Xeon).", "PBEsol single points in VASP, with and without spin, 2 runs (129 atoms): 2,020 to 2,611 s each on 16 vCPUs (AMD EPYC)."]}